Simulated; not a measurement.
{"formula": "Na3PdIn3O8", "space_group": "R-3m", "property": "orbital make-up of the electronic states", "method": {"name": "r²SCAN, with Löwdin's projections of the states", "program": "our DFT code", "known_error": "In our tests on 61 crystals, our DFT code and VASP agreed within 0.05 eV on a centre and 1 point on a share nine times in ten, but another choice of orbitals often changes a share by 10 to 60% of itself, and typically moves a centre by 0.1 eV, or by 0.3 for an early metal's d and 0.7 for a metal's p."}, "notes": ["Our DFT code projects the states on free atoms' orbitals, made orthogonal by Löwdin's method, and our own script averages over energy, so counts and shares are approximate.", "A shell's centre is the mean energy of the middle 80% of its filled states, over all its element's atoms, and its marks are the means around their 10% and 90% points. Its count includes its share of the bonds, so a formally empty shell has one too.", "What a shell has below the lowest energy that is counted, as in the 2s bands of N, O and F, is left out, so its count can be short.", "Energies are from the valence-band top, and states are counted down to −12 eV, or −17 for In 5s. A shell may have gaps between its marks, so its centre is a mean and needn't be a level. Weight in a distant band can pull a mark far out, and the centre too.", "The shares of the highest filled and the lowest empty state are means over any states that are degenerate with them. Those within 0.3 eV can differ, since a flatter band nearby can outweigh that state.", "The rest of the states lies in shells that aren't named, such as most elements' outer s, or in no orbital, as between the atoms. Most metals' empty p shells aren't projected on, so their neighbours' counts and shares take in part of that weight.", "These states are calculated without spin–orbit coupling, which would split In 5p.", "The remaining notes are on the crystal's structure and ground state.", "The gap of an oxide of Zn, Cd, In or tetravalent Sn in r²SCAN is often half the real one."], "values": {"filled_shells": {"Pd 4d": {"electrons_per_atom": 7.9, "centre_eV": -3.21, "lower_mark_eV": -5.2, "upper_mark_eV": -0.4}, "In 5s": {"electrons_per_atom": 0.6, "centre_eV": -4.5, "lower_mark_eV": -5.5, "upper_mark_eV": -2.3}, "In 5p": {"electrons_per_atom": 0.7, "centre_eV": -3.01, "lower_mark_eV": -4.9, "upper_mark_eV": -1.1}, "O 2p": {"electrons_per_atom": 5.0, "centre_eV": -2.11, "lower_mark_eV": -4.7, "upper_mark_eV": -0.5}}, "shares_within_0.3_eV_of_the_valence_band_top_percent": {"O 2p": 71, "Pd 4d": 24, "In 5s": 1, "In 5p": 1, "the rest": 3}, "shares_within_0.3_eV_of_the_conduction_band_bottom_percent": {"O 2p": 42, "Pd 4d": 41, "In 5p": 8, "the rest": 9}, "shares_of_the_highest_filled_state_percent": {"O 2p": 76, "Pd 4d": 19, "In 5s": 1, "the rest": 3}, "shares_of_the_lowest_empty_state_percent": {"Pd 4d": 41, "O 2p": 38, "In 5p": 11, "the rest": 11}}, "structure": {"cell": {"a": 6.4, "c": 16.287}, "sites": [["Na", "9d", 0.5, 0, 0.5], ["Pd", "3a", 0, 0, 0], ["In", "9e", 0.5, 0, 0], ["O", "6c", 0, 0, 0.2624], ["O", "18h", 0.1547, 0.8453, 0.0668]], "relaxed_in": "r²SCAN", "starting_structure": "a calculated one from the Alexandria database"}, "ground_state": {"method": "r²SCAN", "program": "our DFT code", "energy_above_hull_meV_per_atom": 0, "magnetic_order": "none"}, "run_times": {"this_property": ["Our DFT code, r²SCAN single point with density of states (15 atoms, 5×5×5 k-mesh, 11×11×11 k-mesh for the density of states): 16 s on 16 vCPUs (AMD EPYC)."]}}